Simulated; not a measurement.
{"material": "A free film of antipolar orthorhombic (Pbca) ZrO2 with (100) faces, 6 layers of cations thick, at its crystal's own lattice, with 1 × (O replaced by 2 Cl) on each face of the cell", "series": [], "method": "Plane-wave PAW DFT in VASP 6.6.1, with static nuclei and a 600 eV cutoff, on a neutral periodic film of Zr12O22Cl4 with 14 Å of vacuum and a dipole correction. It was cut from the crystal's r²SCAN+rVV10 structure (indexed on a cell of 10.068, 5.263 and 5.085 Å at 90.0°, 90.0° and 90.0°), with a face of 5.085 × 5.263 Å at 90.0°. Energies are on a 2×2 k-mesh that is shifted off Γ. Levels are on a 2×2 one with Γ, which can miss a band's edge, and so are HSE06's energies, as differences from r²SCAN+rVV10's. One-shot HSE06 is HSE06's energy and levels on r²SCAN+rVV10's orbitals, without self-consistency. There is no vibrational energy, substrate or electrode. The learned potential PET-MAD, with an electrostatic term of ours, relaxed 429 arrangements of a face on 1 cut of the crystal, with the inside held, and then 32 whole films. It also relaxed 2 starts made from the forms that like films take at another thickness or strain, in a smaller cell or in a like compound. With steps from PET-MAD, r²SCAN+rVV10 relaxed 2 structures, and this is the lowest that keeps the phase. The others ended +0.16 eV from it. No larger cell was searched, and no other phase unless this film or a like one fell into it. Every atom was free, with no symmetry. The other functionals' values are single points on that structure and on its crystal's. By our own marks, a film keeps its phase if at most a twentieth of its middle layers' bonds break, as few are new, and as vectors they lie within 0.35 Å of the crystal's on average. A bond that moves by over 1.2 Å counts as broken.", "known_errors": ["We have no measured energy for this sort of ending.", "The crystals' ionisation energies in HSE06, one-shot or self-consistent, against 9 from photoemission on oxides and GaN: 7% off on average (our mark is 10%), and 3 are too large in size; the changes between them are 71% off (mark 50%), and 24 of 27 go the right way. This missed our marks.", "A search with twice the effort, from another seed, found a lower form, by over 0.02 J/m², in 3 of 34 films with an ending or moved ions that keep their phase. The largest gain was 0.09 J/m², or 8% of their mean surface energy.", "The records give the forms so found, but a film with no such start may have missed as much.", "In PBEsol, Quantum ESPRESSO's energies for each area differ from VASP's by 1.1% on average, in 82 of our bare films.", "On average over the 319 of our bare ZrO2 films that had both, one-shot HSE06 differs from self-consistent HSE06 by 0.2% in the energy for each area, +0.05 eV (+0.6%) in the ionisation energy and +0.12 eV (+2.4%) in the gap."], "doubts": ["Some of these results are doubtful; see the notes after them."], "thickness_at_the_crystal's_density_nm": 1.51, "r²SCAN+rVV10_phase": "Of the 40 bonds that its middle has as cut, it has broken 0, and it has made 0 new. As vectors they lie 0.03 Å from the crystal's. The coordination there is 6.8. So it keeps its phase.", "energies": {"about": "The film's energy over that of its crystal and the gases, for the area of its two faces, so it's their mean. The cell takes up 4 HCl and gives off 2 H2O, as free molecules at 0 K.", "surface_energy_J_per_m2": {"spread_as_percent_of_the_main_value": 19}, "the_compound's_usual_phase": "monoclinic (P2₁/c)", "the_film's_energy_over_that_phase's_crystal_and_the_gases_meV_per_cation": {"r²SCAN+rVV10": 327.1, "r²SCAN": 321.6, "PBEsol": 289.5, "LDA": 275.5, "one-shot HSE06": 318.6, "HSE06": 317.6}, "its_own_crystal's_part_of_that_meV_per_cation": {"r²SCAN+rVV10": 21.0, "r²SCAN": 39.8, "PBEsol": 41.0, "LDA": 26.4, "one-shot HSE06": 54.5, "HSE06": 55.1}, "coverage": "3.74 × (O replaced by 2 Cl) per nm²", "energy_of_the_change_from_the_bare_film_eV": {"for": "each (O replaced by 2 Cl)", "r²SCAN+rVV10": -1.701, "r²SCAN": -1.446, "PBEsol": -1.392, "LDA": -1.761, "one-shot HSE06": -1.347, "HSE06": -1.351, "methods_agree_on_the_sign": "yes"}}, "r²SCAN+rVV10_stress": {"about": "The film's stress beyond its crystal's, as the mean of its two faces. It's positive where a face would shrink, and x is along the cell's first axis.", "surface_stress_N_per_m": {"xx": -4.06, "yy": -1.82, "xy": -1.56}}, "levels_eV": {"the_top's_vacuum_over_the_bottom's": {"r²SCAN+rVV10": 0.0, "r²SCAN": 0.0, "PBEsol": 0.0, "LDA": 0.0, "HSE06": 0.0}, "about_the_edges": "Against the vacuum beside each face. The film's own edges are its last filled and first empty levels, wherever in the film they lie. The crystal's edges are those of the bulk, placed by the mean potential at the middle layers' cations, so they leave out surface states and confinement.", "the_film's_own_edges": {"r²SCAN+rVV10": {"top": {"ionisation_energy": 7.82, "electron_affinity": 4.69}, "bottom": {"ionisation_energy": 7.82, "electron_affinity": 4.69}, "gap": 3.13}, "one-shot HSE06": {"top": {"ionisation_energy": 8.49, "electron_affinity": 4.24}, "bottom": {"ionisation_energy": 8.49, "electron_affinity": 4.24}, "gap": 4.25}, "HSE06": {"top": {"ionisation_energy": 8.46, "electron_affinity": 4.34}, "bottom": {"ionisation_energy": 8.46, "electron_affinity": 4.34}, "gap": 4.12}}, "the_crystal's_edges": {"r²SCAN+rVV10": {"top": {"ionisation_energy": 9.03, "electron_affinity": 4.67}, "bottom": {"ionisation_energy": 9.03, "electron_affinity": 4.68}, "gap": 4.35}, "one-shot HSE06": {"top": {"ionisation_energy": 9.78, "electron_affinity": 4.21}, "bottom": {"ionisation_energy": 9.78, "electron_affinity": 4.21}, "gap": 5.57}, "HSE06": {"top": {"ionisation_energy": 9.8, "electron_affinity": 4.32}, "bottom": {"ionisation_energy": 9.8, "electron_affinity": 4.32}, "gap": 5.48}}, "change_in_the_crystal's_ionisation_energy_from_the_bare_film_as_the_faces'_mean": {"r²SCAN+rVV10": 1.26, "one-shot HSE06": 1.26, "HSE06": 1.27, "methods_agree_on_the_sign": "yes"}}, "r²SCAN+rVV10_structure": {"about": "Coordinations are Hoppe's effective ones, with their weighted bond lengths. An anion's charge is Bader's, with its hydrogens'. A face's anions are those down to 1.2 Å under its outer layer of cations.", "space_group_within_0.05_A": "P-1", "its_cut_leaves_two_like_faces": true, "the_crystal": {"coordination": 6.8, "bond_A": 2.151, "bader_charge_e": 2.68, "anions": ["8 O on 3 cations at 2.12 Å, -1.33 e", "8 O on 4 cations at 2.19 Å, -1.35 e"]}, "layers_of_cations_from_the_top": {"coordination": [6.2, 6.8, 6.8, 6.8, 6.8, 6.2], "bond_A": [2.219, 2.151, 2.15, 2.15, 2.151, 2.219], "bader_charge_e": [2.58, 2.68, 2.68, 2.68, 2.68, 2.58]}, "spacings_between_them_A": [2.341, 2.712, 2.328, 2.713, 2.341], "their_changes_from_the_crystal's_percent": [0.7, 0.1, 0.2, 0.1, 0.7], "each_face's_anions_and_any_foreign_ones_inside": {"top": ["2 Cl on 2 cations at 2.62 Å, -0.64 e", "1 O on 2 cations at 1.91 Å, -1.14 e", "2 O on 4 cations at 2.19 Å, -1.36 e"], "bottom": ["2 Cl on 2 cations at 2.62 Å, -0.64 e", "1 O on 2 cations at 1.91 Å, -1.14 e", "2 O on 4 cations at 2.19 Å, -1.36 e"]}, "cell_A": [[5.085, 0.0, 0.0], [0.0, 5.263, 0.0], [0.0, 0.0, 30.2]], "fractional_positions": {"Cl": "0.0010 0.7019 0.7677; 0.5627 0.2856 0.7659; 0.4445 0.7136 0.2340; 0.0062 0.2969 0.2323", "O": "0.0797 0.1737 0.7336; 0.5031 0.7574 0.6767; 0.0017 0.7335 0.6715; 0.5059 0.2476 0.6649; 0.9983 0.2535 0.6551; 0.3743 0.6275 0.5969; 0.8751 0.8742 0.5962; 0.3791 0.1307 0.5717; 0.8720 0.3787 0.5688; 0.5061 0.7391 0.5074; 0.0051 0.7614 0.5074; 0.0014 0.2376 0.4926; 0.5003 0.2599 0.4925; 0.1347 0.6203 0.4312; 0.6275 0.8684 0.4283; 0.1316 0.1249 0.4037; 0.6324 0.3717 0.4030; 0.0084 0.7456 0.3448; 0.5008 0.7515 0.3350; 0.0051 0.2656 0.3284; 0.5036 0.2417 0.3233; 0.9277 0.8248 0.2663", "Zr": "0.2342 0.4650 0.7061; 0.7782 0.0282 0.7056; 0.2565 0.9669 0.6295; 0.7434 0.5332 0.6271; 0.7506 0.0336 0.5387; 0.2493 0.4666 0.5383; 0.7572 0.5325 0.4617; 0.2559 0.9655 0.4612; 0.2633 0.4659 0.3728; 0.7503 0.0323 0.3704; 0.2286 0.9710 0.2943; 0.7726 0.5342 0.2939"}}, "notes_on_the_results": {"doubts": ["The bare film that its change counts from is only metastable, 0.33 J/m² over one that has left the phase, in r²SCAN+rVV10."]}, "run_times": ["a crystal's r²SCAN+rVV10 relaxation in VASP, with steps from PET-MAD, 2 runs (12 to 24 atoms): 274 to 554 s each on 16 vCPUs (AMD EPYC).", "a search of the faces with the learned potential PET-MAD, 5 runs (36 to 38 atoms): 105 to 404 s each on 16 vCPUs (AMD EPYC, Intel Xeon).", "a film's r²SCAN+rVV10 relaxation in VASP, with steps from PET-MAD, 6 runs (36 to 38 atoms): 351 to 1,278 s each on 16 vCPUs (AMD EPYC, Intel Xeon).", "relaxations with the learned potential PET-MAD, 9 runs (36 to 38 atoms): 27 to 71 s each on 8 vCPUs (AMD EPYC, Intel Xeon).", "a film's single points in VASP, in r²SCAN+rVV10, r²SCAN, PBEsol and the LDA, with Bader's charges by critic2, 2 runs (36 to 38 atoms): 702 to 761 s each on 16 vCPUs (AMD EPYC).", "a film's one-shot HSE06 single point in VASP, after one in r²SCAN+rVV10, 2 runs (36 to 38 atoms): 380 to 485 s each on 16 vCPUs (AMD EPYC, Intel Xeon).", "a film's HSE06 single point in VASP, after one in r²SCAN+rVV10, 2 runs (36 to 38 atoms): 2,006 to 2,299 s each on 32 vCPUs (AMD EPYC, Intel Xeon).", "a crystal's single points in VASP, in r²SCAN+rVV10, r²SCAN, PBEsol and the LDA, with Bader's charges by critic2 (24 atoms): 333 s on 8 vCPUs (AMD EPYC).", "a crystal's one-shot HSE06 single point in VASP, after one in r²SCAN+rVV10, 2 runs (24 atoms): 216 to 330 s each on 16 vCPUs (AMD EPYC).", "a crystal's HSE06 single point in VASP, after one in r²SCAN+rVV10, 3 runs (12 to 24 atoms): 1,148 to 4,087 s each on 32 vCPUs (AMD EPYC).", "a crystal's single points in VASP, in r²SCAN+rVV10, r²SCAN, PBEsol and the LDA, with Bader's charges by critic2, 2 runs (12 to 24 atoms): 179 to 523 s each on 16 vCPUs (AMD EPYC).", "a crystal's one-shot HSE06 single point in VASP, after one in r²SCAN+rVV10 (12 atoms): 197 s on 8 vCPUs (AMD EPYC).", "a molecule's r²SCAN+rVV10 relaxation in VASP, and its single points in the other functionals, 2 runs (2 to 3 atoms): 239 to 457 s each on 16 vCPUs (AMD EPYC)."]}